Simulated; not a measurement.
{"formula": "GeSiO4", "space_group": "I-4", "property": "effective masses", "method": {"name": "r²SCAN without spin–orbit coupling or phonons, as the bare bands' conductivity masses, averaged over each edge's carriers at 300 K", "program": "The DFT code and BoltzTraP2 26.3.1"}, "notes": ["A carrier's mass is the harmonic mean over directions.", "The distance to the next band is the least at one k-point, among the states within 0.1 eV of the edge.", "Coordinates of k are in the reciprocal axes of the conventional cell.", "The remaining notes are on the crystal's structure and ground state.", "The gap in r²SCAN is typically 20 to 30% too narrow, by our tests."], "caution": "Some of these results are doubtful; see the notes after them.", "structure": {"cell": {"a": 4.96, "c": 7.441}, "sites": [["Ge", "2a", 0, 0, 0], ["Si", "2c", 0, 0.5, 0.25], ["O", "8g", 0.1294, 0.2606, 0.1294]], "relaxed_in": "r²SCAN", "starting_structure": "a calculated one from the Alexandria database"}, "values": {"electron_mass_mₑ": 0.54, "electron_masses_by_direction_mₑ": {"in the ab plane": 0.56, "along c": 0.52}, "electron_density_of_states_mass_mₑ": 0.54, "effective_density_of_conduction_states_at_300_K_per_cm3": 9.9e+18, "conduction_bottom_at": "Γ", "distance_to_the_next_conduction_band_eV": 3.78, "hole_mass_mₑ": 14, "hole_masses_by_direction_mₑ": {"in the ab plane": 13, "along c": 18}, "hole_density_of_states_mass_mₑ": 33, "effective_density_of_valence_states_at_300_K_per_cm3": 4.8e+21, "valence_top_at": "zone-boundary point k = (0.5, 0, 0.5)", "distance_to_the_next_valence_band_eV": 0.0}, "ground_state": {"method": "r²SCAN", "program": "dft", "energy_above_hull_meV_per_atom": 50, "magnetic_order": "none"}, "notes_on_the_results": {"on_the_method": {"known_error": "We have no test on bands as narrow as its holes', whose masses depend strongly on the functional, and whose real carriers often hop as small polarons, while in our tests the electrons' masses of 12 semiconductors were 8% off HSE06's."}}, "run_times": {"this_property": ["r²SCAN single point with band energies, 6 runs (6 atoms, 5×5×5 k-mesh): from 5 s (bands at 1 k-point) to 32 s (bands at 320 k-points) on 4 vCPUs (AMD EPYC), summing to 98 s.", "BoltzTraP2, band interpolation and Boltzmann transport (6 atoms, 4 bands, 467 irreducible k-points): 9 s on 4 vCPUs (AMD EPYC).", "Together these used 7.1 vCPU-minutes."]}}